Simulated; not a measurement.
{"formula": "ZnNiTe", "space_group": "R3m", "property": "Bader charges", "method": {"name": "r²SCAN+rVV10, with Bader's analysis of the density", "program": "our DFT code", "known_error": "In our tests on over 100 crystals, our DFT code's and VASP's mean charges of an element differed by 0.01 e in the median, and by about 0.3 e at most, in perchlorates, where our DFT code's match a calculation with all the electrons."}, "notes": ["Sites are numbered by element in the order of the structure's list, and are given only where an element's atoms differ by 0.05 e or more.", "A Bader charge is not an oxidation state: in a salt it's usually smaller, and in an alloy it also counts how the atoms share the space.", "Our own script averages the atoms' charges, and gives any maximum of the density on a bond between two like atoms of a non-metal or metalloid to those atoms.", "Electrons between the atoms, as in an electride, count as an atom's unless the density has a maximum there.", "The values leave out spin–orbit coupling."], "values": {"mean_charges_e": {"Zn": 0.38, "Ni": -0.15, "Te": -0.23}, "charges_of_unlike_sites_e": {"Zn1": 0.32, "Zn2": 0.44, "Ni1": -0.08, "Ni2": -0.22, "Te1": -0.36, "Te2": -0.1}, "mean_basin_volumes_Å3": {"Zn": 12.5, "Ni": 12.2, "Te": 33.5}}, "structure": {"cell": {"a": 4.043, "c": 24.658}, "sites": [["Zn", "3a", 0, 0, 0], ["Zn", "3a", 0, 0, 0.2701], ["Ni", "3a", 0, 0, 0.372], ["Ni", "3a", 0, 0, 0.6487], ["Te", "3a", 0, 0, 0.5471], ["Te", "3a", 0, 0, 0.7499]], "relaxed_in": "r²SCAN+rVV10", "starting_structure": "a calculated one from the Alexandria database"}, "ground_state": {"method": "r²SCAN+rVV10", "program": "our DFT code", "energy_above_hull_meV_per_atom": 73, "magnetic_order": "none"}, "run_times": {"this_property": ["Our DFT code, r²SCAN+rVV10 single point with Bader charges (6 atoms, 800 k-points): 36 s on 4 vCPUs (AMD EPYC)."]}}